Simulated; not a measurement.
{"formula": "CaZrF6", "space_group": "Cmme", "property": "effective masses", "method": {"name": "r²SCAN without spin–orbit coupling or phonons, as the bare bands' conductivity masses, averaged over each edge's carriers at 300 K", "program": "The DFT code and BoltzTraP2 26.3.1"}, "notes": ["A carrier's mass is the harmonic mean over directions.", "The distance to the next band is the least at one k-point, among the states within 0.1 eV of the edge.", "Values are capped at 50 mₑ. A heavier mass is only rough, and the interpolation's noise can make it far too light.", "Coordinates of k are in the reciprocal axes of the conventional cell.", "The remaining notes are on the crystal's structure and ground state.", "The gap of a halide in r²SCAN is typically 25 to 35% too narrow, by our tests."], "caution": "Some of these results are doubtful; see the notes after them.", "structure": {"cell": {"a": 7.502, "b": 10.551, "c": 5.171}, "sites": [["Ca", "4g", 0, 0.25, 0.4692], ["Zr", "4a", 0.25, 0, 0], ["F", "8m", 0, 0.0845, 0.1594], ["F", "16o", 0.1818, 0.1289, 0.7291]], "relaxed_in": "r²SCAN", "starting_structure": "a calculated one from the Open Quantum Materials Database"}, "values": {"electron_mass_mₑ": 9.8, "electron_masses_by_direction_mₑ": {"along b": 5.6, "along a": 9.1, "along c": "over 50"}, "electron_density_of_states_mass_mₑ": 12, "effective_density_of_conduction_states_at_300_K_per_cm3": 1e+21, "conduction_bottom_at": "zone-boundary point k = (0, 1, 0)", "distance_to_the_next_conduction_band_eV": 0.06, "hole_mass_mₑ": 3.3, "hole_masses_by_direction_mₑ": {"along a": 2.1, "along c": 3.9, "along b": 6.3}, "hole_density_of_states_mass_mₑ": 3.6, "effective_density_of_valence_states_at_300_K_per_cm3": 1.7e+20, "valence_top_at": "zone-boundary point k = (0, 1, 0)", "distance_to_the_next_valence_band_eV": 0.05}, "ground_state": {"method": "r²SCAN", "program": "dft", "energy_above_hull_meV_per_atom": 18, "magnetic_order": "none"}, "notes_on_the_results": {"notes": ["Electrons, whose edge lies at the zone-boundary point k = (0, 1, 0): 5.57 mₑ along b, 9.06 along a and 61 along c, with a harmonic mean of 9.79. Their density-of-states mass, with all bands and valleys, is 11.7 mₑ. At the edge's own wavevector, the next band lies 0.35 eV higher. Among the states within 0.1 eV of the edge, that vertical distance falls to about 0.06 eV.", "The remaining notes are on the crystal's structure and ground state.", "The crystal lies 18 meV per atom above another structure of this formula, one from our own calculations in space group P2_1/m."], "on_the_method": {"known_error": "We have no test on bands as narrow as its electrons' and holes', whose masses depend strongly on the functional, and whose real carriers often hop as small polarons."}}, "run_times": {"this_property": ["r²SCAN single point with band energies (16 atoms, 54 k-points, bands at 54 k-points): 16 s on 4 vCPUs (AMD EPYC).", "r²SCAN single point with band energies, 4 runs (16 atoms, 54 k-points): from 11 s (bands at 248 k-points) to 16 s (bands at 320 k-points) on 16 vCPUs (AMD EPYC), summing to 56 s.", "BoltzTraP2, band interpolation and Boltzmann transport (16 atoms, 9 bands, 443 irreducible k-points): 8 s on 4 vCPUs (AMD EPYC).", "Together these used 17 vCPU-minutes."]}}